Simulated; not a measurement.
{"series": "Responses to fields and strains: Al0.75Sc0.25N with 4 X on cation sites and 4 Ti on cation sites, in a cell of 48 formula units, stress-free", "what_changes": "the element X", "about": "These values are gathered from the members' own records, and the series may have further members that aren't given here. A pair of members is compared in the methods that have both. The methods disagree on it if two put it in opposite orders, each by more than any stated margin, and it's otherwise too close to tell if one is within that margin. Signs are counted likewise. A percentage is null where the mean size is within the margin. Agreement between methods doesn't show that they're right.", "quantities": [{"quantity": "the wurtzite phase's static permittivity along c", "methods_and_checks": ["DFT, for one domain at 0 K, from structures that the learned potential PET-MAD proposed. Each functional has its own relaxations. Against measurements, the static permittivity of stress-free cells in r²SCAN+rVV10 had errors of −35 to +15% (9 values) in AlN and its alloys."], "members": [{"member": "Mg", "r²SCAN+rVV10": 13.86, "r²SCAN": 13.83, "PBEsol": 15.09, "LDA": 14.96, "HSE06": 13.7}, {"member": "Ca", "r²SCAN+rVV10": 14.17, "r²SCAN": 14.21, "PBEsol": 15.34, "LDA": 15.14, "HSE06": 14.02}, {"member": "Zn", "r²SCAN+rVV10": 14.07, "r²SCAN": 14.08, "PBEsol": 15.24, "LDA": 15.05, "HSE06": 13.87}], "agreement": {"margin": 0.05, "all methods": {"on_each_member's_sign": {"agree": 3, "disagree": 0}, "on_each_pair's_order": {"agree": 3, "disagree": 0}}, "r²SCAN against r²SCAN+rVV10": {"on_each_member's_sign": {"agree": 3, "disagree": 0}, "on_each_pair's_order": {"agree": 3, "disagree": 0}, "mean_difference": 0.00667, "mean_absolute_difference_as_percent_of_the_mean_size": 0.2, "mean_absolute_difference_in_changes_between_members_as_percent_of_their_mean_size": 22.6}, "PBEsol against r²SCAN+rVV10": {"on_each_member's_sign": {"agree": 3, "disagree": 0}, "on_each_pair's_order": {"agree": 3, "disagree": 0}, "mean_difference": 1.19, "mean_absolute_difference_as_percent_of_the_mean_size": 8.5, "mean_absolute_difference_in_changes_between_members_as_percent_of_their_mean_size": 19.4}, "LDA against r²SCAN+rVV10": {"on_each_member's_sign": {"agree": 3, "disagree": 0}, "on_each_pair's_order": {"agree": 3, "disagree": 0}, "mean_difference": 1.02, "mean_absolute_difference_as_percent_of_the_mean_size": 7.2, "mean_absolute_difference_in_changes_between_members_as_percent_of_their_mean_size": 41.9}, "HSE06 against r²SCAN+rVV10": {"on_each_member's_sign": {"agree": 3, "disagree": 0}, "on_each_pair's_order": {"agree": 3, "disagree": 0}, "mean_difference": -0.17, "mean_absolute_difference_as_percent_of_the_mean_size": 1.2, "mean_absolute_difference_in_changes_between_members_as_percent_of_their_mean_size": 16.1}}}, {"quantity": "the wurtzite phase's e33, in C/m²", "methods_and_checks": ["DFT, for one domain at 0 K, from structures that the learned potential PET-MAD proposed. Each functional has its own relaxations. Against measurements, the constants e of stress-free cells in r²SCAN+rVV10 had errors of −13 to +24% (14 values) in AlN and its alloys."], "members": [{"member": "Mg", "r²SCAN+rVV10": 2.57, "r²SCAN": 2.46, "PBEsol": 2.8, "LDA": 2.99, "HSE06": 2.56}, {"member": "Ca", "r²SCAN+rVV10": 2.38, "r²SCAN": 2.29, "PBEsol": 2.58, "LDA": 2.74, "HSE06": 2.36}, {"member": "Zn", "r²SCAN+rVV10": 2.4, "r²SCAN": 2.3, "PBEsol": 2.59, "LDA": 2.77, "HSE06": 2.39}], "agreement": {"margin": 0.015, "all methods": {"on_each_member's_sign": {"agree": 3, "disagree": 0}, "on_each_pair's_order": {"agree": 2, "disagree": 0, "too_close_to_tell": 1}}, "r²SCAN against r²SCAN+rVV10": {"on_each_member's_sign": {"agree": 3, "disagree": 0}, "on_each_pair's_order": {"agree": 2, "disagree": 0, "too_close_to_tell": 1}, "mean_difference": -0.1, "mean_absolute_difference_as_percent_of_the_mean_size": 4.1, "mean_absolute_difference_in_changes_between_members_as_percent_of_their_mean_size": 10.5}, "PBEsol against r²SCAN+rVV10": {"on_each_member's_sign": {"agree": 3, "disagree": 0}, "on_each_pair's_order": {"agree": 2, "disagree": 0, "too_close_to_tell": 1}, "mean_difference": 0.207, "mean_absolute_difference_as_percent_of_the_mean_size": 8.4, "mean_absolute_difference_in_changes_between_members_as_percent_of_their_mean_size": 21.1}, "LDA against r²SCAN+rVV10": {"on_each_member's_sign": {"agree": 3, "disagree": 0}, "on_each_pair's_order": {"agree": 3, "disagree": 0}, "mean_difference": 0.383, "mean_absolute_difference_as_percent_of_the_mean_size": 15.6, "mean_absolute_difference_in_changes_between_members_as_percent_of_their_mean_size": 31.6}, "HSE06 against r²SCAN+rVV10": {"on_each_member's_sign": {"agree": 3, "disagree": 0}, "on_each_pair's_order": {"agree": 3, "disagree": 0}, "mean_difference": -0.0133, "mean_absolute_difference_as_percent_of_the_mean_size": 0.5, "mean_absolute_difference_in_changes_between_members_as_percent_of_their_mean_size": 5.3}}}, {"quantity": "the wurtzite phase's d33 with its plane clamped, in pm/V", "methods_and_checks": ["DFT, for one domain at 0 K, from structures that the learned potential PET-MAD proposed. Each functional has its own relaxations. Against measurements, the constants d of stress-free cells in r²SCAN+rVV10 had errors of −22 to +28% (9 values) in AlN and its alloys."], "members": [{"member": "Mg", "r²SCAN+rVV10": 12.92, "r²SCAN": 12.11, "PBEsol": 16.3, "LDA": 17.46, "HSE06": 12.81}, {"member": "Ca", "r²SCAN+rVV10": 11.66, "r²SCAN": 11.2, "PBEsol": 14.45, "LDA": 15.01, "HSE06": 11.67}, {"member": "Zn", "r²SCAN+rVV10": 11.0, "r²SCAN": 10.39, "PBEsol": 13.41, "LDA": 14.11, "HSE06": 10.96}], "agreement": {"margin": 0.05, "all methods": {"on_each_member's_sign": {"agree": 3, "disagree": 0}, "on_each_pair's_order": {"agree": 3, "disagree": 0}}, "r²SCAN against r²SCAN+rVV10": {"on_each_member's_sign": {"agree": 3, "disagree": 0}, "on_each_pair's_order": {"agree": 3, "disagree": 0}, "mean_difference": -0.627, "mean_absolute_difference_as_percent_of_the_mean_size": 5.3, "mean_absolute_difference_in_changes_between_members_as_percent_of_their_mean_size": 18.2}, "PBEsol against r²SCAN+rVV10": {"on_each_member's_sign": {"agree": 3, "disagree": 0}, "on_each_pair's_order": {"agree": 3, "disagree": 0}, "mean_difference": 2.86, "mean_absolute_difference_as_percent_of_the_mean_size": 24.1, "mean_absolute_difference_in_changes_between_members_as_percent_of_their_mean_size": 50.5}, "LDA against r²SCAN+rVV10": {"on_each_member's_sign": {"agree": 3, "disagree": 0}, "on_each_pair's_order": {"agree": 3, "disagree": 0}, "mean_difference": 3.67, "mean_absolute_difference_as_percent_of_the_mean_size": 30.9, "mean_absolute_difference_in_changes_between_members_as_percent_of_their_mean_size": 74.5}, "HSE06 against r²SCAN+rVV10": {"on_each_member's_sign": {"agree": 3, "disagree": 0}, "on_each_pair's_order": {"agree": 3, "disagree": 0}, "mean_difference": -0.0467, "mean_absolute_difference_as_percent_of_the_mean_size": 0.4, "mean_absolute_difference_in_changes_between_members_as_percent_of_their_mean_size": 6.2}}}, {"quantity": "the wurtzite phase's thickness coupling kt², in %", "methods_and_checks": ["DFT, for one domain at 0 K, from structures that the learned potential PET-MAD proposed. Each functional has its own relaxations. Against measurements, the coupling of stress-free cells in r²SCAN+rVV10 had errors of −4 to +94% (7 values) in AlN and its alloys."], "members": [{"member": "Mg", "r²SCAN+rVV10": 21.3, "r²SCAN": 19.6, "PBEsol": 25.5, "LDA": 28.3, "HSE06": 21.3}, {"member": "Ca", "r²SCAN+rVV10": 18.1, "r²SCAN": 16.9, "PBEsol": 21.5, "LDA": 23.4, "HSE06": 18.2}, {"member": "Zn", "r²SCAN+rVV10": 17.5, "r²SCAN": 16.1, "PBEsol": 20.5, "LDA": 22.7, "HSE06": 17.6}], "agreement": {"margin": 0.15, "all methods": {"on_each_member's_sign": {"agree": 3, "disagree": 0}, "on_each_pair's_order": {"agree": 3, "disagree": 0}}, "r²SCAN against r²SCAN+rVV10": {"on_each_member's_sign": {"agree": 3, "disagree": 0}, "on_each_pair's_order": {"agree": 3, "disagree": 0}, "mean_difference": -1.43, "mean_absolute_difference_as_percent_of_the_mean_size": 7.6, "mean_absolute_difference_in_changes_between_members_as_percent_of_their_mean_size": 13.2}, "PBEsol against r²SCAN+rVV10": {"on_each_member's_sign": {"agree": 3, "disagree": 0}, "on_each_pair's_order": {"agree": 3, "disagree": 0}, "mean_difference": 3.53, "mean_absolute_difference_as_percent_of_the_mean_size": 18.6, "mean_absolute_difference_in_changes_between_members_as_percent_of_their_mean_size": 31.6}, "LDA against r²SCAN+rVV10": {"on_each_member's_sign": {"agree": 3, "disagree": 0}, "on_each_pair's_order": {"agree": 3, "disagree": 0}, "mean_difference": 5.83, "mean_absolute_difference_as_percent_of_the_mean_size": 30.8, "mean_absolute_difference_in_changes_between_members_as_percent_of_their_mean_size": 47.4}, "HSE06 against r²SCAN+rVV10": {"on_each_member's_sign": {"agree": 3, "disagree": 0}, "on_each_pair's_order": {"agree": 3, "disagree": 0}, "mean_difference": 0.0667, "mean_absolute_difference_as_percent_of_the_mean_size": 0.4, "mean_absolute_difference_in_changes_between_members_as_percent_of_their_mean_size": 2.6}}}, {"quantity": "the wurtzite phase's C33, in GPa", "methods_and_checks": ["DFT, for one domain at 0 K, from structures that the learned potential PET-MAD proposed. Each functional has its own relaxations. Against measurements, the stiffness of stress-free cells in r²SCAN+rVV10 had errors of −16 to +14% (19 values) in AlN and its alloys."], "members": [{"member": "Mg", "r²SCAN+rVV10": 199.0, "r²SCAN": 203.0, "PBEsol": 172.0, "LDA": 172.0, "HSE06": 200.0}, {"member": "Ca", "r²SCAN+rVV10": 204.0, "r²SCAN": 205.0, "PBEsol": 179.0, "LDA": 182.0, "HSE06": 202.0}, {"member": "Zn", "r²SCAN+rVV10": 219.0, "r²SCAN": 222.0, "PBEsol": 193.0, "LDA": 196.0, "HSE06": 218.0}], "agreement": {"margin": 1.5, "all methods": {"on_each_member's_sign": {"agree": 3, "disagree": 0}, "on_each_pair's_order": {"agree": 3, "disagree": 0}}, "r²SCAN against r²SCAN+rVV10": {"on_each_member's_sign": {"agree": 3, "disagree": 0}, "on_each_pair's_order": {"agree": 3, "disagree": 0}, "mean_difference": 2.67, "mean_absolute_difference_as_percent_of_the_mean_size": 1.3, "mean_absolute_difference_in_changes_between_members_as_percent_of_their_mean_size": 15.0}, "PBEsol against r²SCAN+rVV10": {"on_each_member's_sign": {"agree": 3, "disagree": 0}, "on_each_pair's_order": {"agree": 3, "disagree": 0}, "mean_difference": -26.0, "mean_absolute_difference_as_percent_of_the_mean_size": 12.5, "mean_absolute_difference_in_changes_between_members_as_percent_of_their_mean_size": 10.0}, "LDA against r²SCAN+rVV10": {"on_each_member's_sign": {"agree": 3, "disagree": 0}, "on_each_pair's_order": {"agree": 3, "disagree": 0}, "mean_difference": -24.0, "mean_absolute_difference_as_percent_of_the_mean_size": 11.6, "mean_absolute_difference_in_changes_between_members_as_percent_of_their_mean_size": 25.0}, "HSE06 against r²SCAN+rVV10": {"on_each_member's_sign": {"agree": 3, "disagree": 0}, "on_each_pair's_order": {"agree": 3, "disagree": 0}, "mean_difference": -0.667, "mean_absolute_difference_as_percent_of_the_mean_size": 0.6, "mean_absolute_difference_in_changes_between_members_as_percent_of_their_mean_size": 15.0}}}]}